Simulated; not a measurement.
{"formula": "Sr2NiO4", "space_group": "Fd-3m", "property": "electric field gradients and quadrupole couplings", "method": {"name": "r²SCAN+U (U = 2.4 eV on Ni)", "program": "dft", "known_error": "In our tests on 74 crystals, none a known magnet or with a U, 83 quadrupole couplings lay typically 10% from the measured ones, but small ones can be far off, and in four salts with nearly degenerate d orbitals Fe's Mössbauer splittings were mostly 1.6 to 3 times too large."}, "notes": ["The gradients are for atoms at rest. Vzz is the tensor's principal value of largest size. A coupling is the size of eQVzz/h, for the isotope's tabulated quadrupole moment Q (Stone, IAEA, INDC(NDS)-0833, 2021).", "The gradients are those of the magnetic state, whose order, uneven filling of the orbitals or slight distortion can give a site a gradient or an asymmetry that the structure's symmetry forbids. Where it makes a site's atoms differ, the largest is given. An NQR line leaves out the hyperfine field of that order, which would split it.", "The remaining notes are on the crystal's structure and ground state.", "r²SCAN+U can choose the wrong magnetic order, or give one to a crystal that really has none."], "caution": "Some of these results are doubtful; see the notes after them.", "values": {"sites": {"Sr": {"Vzz_1e21_V_per_m2": 13.9, "asymmetry": 0.0, "isotope": "87Sr", "quadrupole_coupling_size_MHz": 103, "highest_NQR_line_MHz": 17.1}, "Ni": {"Vzz_1e21_V_per_m2": 0.0}, "O": {"Vzz_1e21_V_per_m2": 4.96, "asymmetry": 0.0, "Vzz_axis": "along ⟨111⟩ (towards a neighbouring Ni)", "isotope": "17O", "quadrupole_coupling_size_MHz": 3.07, "highest_NQR_line_MHz": 0.92}}}, "structure": {"origin_choice": 2, "cell": {"a": 9.508}, "sites": [["Sr", "16c", 0, 0, 0], ["Ni", "8b", 0.375, 0.375, 0.375], ["O", "32e", 0.2619, 0.2619, 0.2619]], "relaxed_in": "r²SCAN+U (U = 2.4 eV on Ni)", "starting_structure": "a calculated one from the Open Quantum Materials Database"}, "ground_state": {"method": "r²SCAN+U", "program": "dft", "energy_above_hull_meV_per_atom": 444, "magnetic_order": "ferromagnetic"}, "notes_on_the_results": {"notes": ["By Löwdin's projections, O's p orbital along the axis of Vzz holds 1.59 electrons, and the two across it 1.68 each on average. These counts move charge from anions to cations, so they compare only between sites with like neighbours, and to about 0.03 electron. So small an imbalance says little about the gradient.", "At Sr, a coarser mesh of k-points may change the gradient by up to a quarter, or by 0.04 × 10²¹ V/m² where it is small.", "The remaining notes are on the crystal's structure and ground state.", "Another structure of this formula, one built by analogy with a form of Sr₂FeO₄, in space group I4/mmm, lies 411 meV per atom below the crystal.", "The Ni ions lie on a symmetry axis and, by a rough count from the net moment, may have their d level partly filled. Uniform strains that split it led to no clearly lower state, but no run started from a Jahn–Teller distortion that alternates from ion to ion. So r²SCAN+U could have missed a gap that needs such a distortion, or an order of the orbitals or charges.", "The electrons with a U may settle in several states, and this is the lowest that a search found in this cell.", "The crystal comes out as a metal with its U, which suits insulators: a U favours moments, and an order of charges or orbitals that would open a gap can be missed."]}, "run_times": {"this_property": ["r²SCAN+U single point with electric field gradients (14 atoms, 1,024 k-points, spin-polarised): 14 s on 16 vCPUs (AMD EPYC).", "r²SCAN+U single point with electric field gradients (14 atoms, 432 k-points, spin-polarised): 32 s on 4 vCPUs (Intel Xeon).", "r²SCAN+U single point (14 atoms, 8×8×8 k-mesh, spin-polarised): 17 s on 16 vCPUs (AMD EPYC).", "Together these used 10 vCPU-minutes."]}}